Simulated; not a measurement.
{"film": "amorphous Ga–Zn oxide (Ga:Zn = 5:1)", "defect": "one added H", "method": "Plane-wave PAW DFT in VASP 6.6.1, with the potentials In_d, Ga_d_GW, Zn, O and H, at 450 eV, in a periodic amorphous cell of about 72 metal atoms, made self-consistent at the one k-point (¼, ¼, ¼). Each run begins with a rough one in PBEsol, which in a charged cell gives a BRMIX warning, as it starts from neutral atoms. Every run is a single point at a structure that r²SCAN relaxed in our DFT code, in a cell that a learned potential had quenched. A defect's structure is a minimum from a search about one site. It needn't be the lowest there, nor its charge the stable one. The cell has one defect for about 100 O, and a uniform background cancels any charge. Its O are matched to the perfect film's by the least movement, which also names any vacant site, and a distance from the defect is from the nearest of that site and its H. r²SCAN and LAK are meta-GGAs, and HSE06 is a screened hybrid. A shift is a core electron's binding energy, as XPS sees it, less its element's mean in the perfect cell. An initial-state shift has no hole, and is that of the depth of r²SCAN's 1s level, for the metals too. A shift with the hole comes from the cost in total energy of taking an electron from one atom's O 1s, In 3d, Ga 2p or Zn 2p shell and out of the cell, while the valence electrons relax, without spin, and the atoms and the other core electrons are held. That cost less the 1s level's depth is set against its mean over eight O, or two atoms of that metal, drawn at random from the perfect cell, and the difference is added to the initial-state shift. A defect's cell is aligned with the perfect one on the levels of the half of the atoms that lie furthest from the defect. The atoms described are any hydroxyl's O, the nearest metal to any H on metal and, where electrons are trapped, the nearby metal or pair of metals whose spheres gain most s electrons in r²SCAN. Beside an H, those must also match the metals that hold the electrons in our DFT code. If that leaves no O or no metal, the most changed one is added, which is that within 4 Å whose 1s level the defect moves most, up or down. In, Ga and Zn count as bonded to O within 2.65, 2.35 and 2.5 Å, and to H within 2.45, 2.2 and 2.25, and H to O within 1.3.", "film's_making": "The film is modelled by 8 cubic, periodic and stoichiometric cells of 174 atoms, with no surface and no hydrogen of their own. A learned potential cooled each from a melt, at 10 K/ps from 1,900 to 700 K, at no pressure. r²SCAN relaxed the cells to zero pressure, though a cube keeps a shear stress of about 1 GPa, and aged them: it put a vacancy (neutral, and +2) or a proton at each O, or a hydride beside each metal atom, relaxed, undid that and relaxed again, and kept any form that was over 0.04 eV lower with no O–O or metal–metal bond. A wider search can still find lower ones. A sputtered or ALD film isn't made so, and its structure may differ.", "known_errors": "An initial-state shift can have the wrong sign beside a defect: in our first 450 or so defects, r²SCAN's hole added 0.4 to 1.0 eV at a hydroxyl, and took 0.3 to 1.0 eV from a metal with trapped electrons, 0.2 ± 0.1 from a hydride's metal and 0.1 ± 0.2 from an O beside a vacancy. Beside a charged defect that was alone, with no free carriers, the shifts would be roughly 0.2 eV higher for each positive charge and lower for each negative one, which can be 100% of them, and that isn't added. The few drawn atoms leave the zero of the shifts with a hole unsure by about 0.04 eV, or 8% of a shift of 0.5 eV. In five defects' cells, a cutoff of 600 eV or four k-points moved r²SCAN's shifts by at most 0.01 eV, or 2% of their mean size. Between gases, such shifts were within about 5% of those of PySCF with all electrons, though each metal had only two or three gases. No larger cell was tried, and no second code has repeated a film.", "lab_check": "Against hydroxyls' measured O 1s shifts in eight crystalline hydroxides and oxyhydroxides, r²SCAN's were 14% (0.16 eV) off on average, mostly too small, which passes our bar of 25%. LAK's and HSE06's were 12% off. In amorphous InGaZnO₄, ZnGa₂O₄ and ZnAl₂O₄, seven separations of O 1s from a metal's line, less the same in that metal's own oxide, were 92% (0.23 eV) off in r²SCAN, which misses that bar, though the sources themselves scatter by 0.1 to 0.3 eV. The shifts of metal–metal bonds in GaSe and InSe had the right sign and were 33% too small, but are too few for a test. No shift at a vacancy or a hydride was checked.", "series": "XPS shifts: added H atoms in amorphous Ga–Zn oxide (Ga:Zn = 5:1)", "cell": {"name": "cell 3, site 92", "atoms_with_no_defect": "Ga60 Zn12 O102", "side_Å": 12.83, "film's_density_g/cm³": 5.2}, "charge": "−1", "hydrogen_is": "a hydroxyl", "atoms_within_4_Å_of_the_defect_or_described_below,_by_their_numbers_in_this_cell,_xyz_in_Å": "H 174: 0.00 0.00 0.00; O 130: 0.26 -0.94 0.18; Zn 67: -1.31 0.96 1.61; Ga 38: 0.25 2.32 0.14; Ga 33: 2.13 -1.01 0.37; O 154: 2.06 0.24 -1.43; Ga 34: -0.55 -2.47 -0.99; O 129: -1.93 -1.37 -1.68; O 136: -1.04 -0.68 2.78; Ga 40: -0.04 -2.10 2.21; O 127: -2.90 1.20 0.41; Ga 18: -3.13 -0.28 -0.68; O 80: -0.26 1.95 -2.58; O 88: 1.69 2.42 1.36; O 83: -0.86 -3.05 0.83; Ga 37: 1.20 0.89 -2.95; O 92: 1.79 -2.16 1.85; O 73: 0.88 -2.66 -2.07; O 160: 3.54 0.00 1.01; O 110: 1.39 3.24 -1.21; O 85: -1.09 3.58 -0.59; O 117: -2.89 1.35 -2.14; O 113: 3.25 -2.17 -0.67; Ga 42: -2.75 2.76 -0.80; Ga 11: 3.39 1.82 1.04; O 169: -0.08 -0.09 -3.99", "about_this_form": ["Its H is bonded as at charge +1, and metals nearby trap the two further electrons. Except in Ga-rich films with no In, such forms nearly always lie over their site's form at +1 in HSE06, even with the Fermi level at the conduction edge.", "The film doesn't go back once this defect is undone, so its changes include a lasting rearrangement."], "atoms": [{"line": "O 1s of atom 130", "is": "a hydroxyl's O", "neighbours_(and_how_many_O_each_metal_has)": "Ga at 1.88 Å (5 O), Ga at 2.09 Å (5 O); H at 0.990 Å", "from_the_defect_Å": 0.99, "in_the_perfect_film": "Ga at 1.88 Å (4 O), Ga at 1.97 Å (6 O), Zn at 2.02 Å (4 O)", "moved_from_there_Å": 1.26, "initial-state_shift_in_r²SCAN_eV": 0.86, "of_which_the_change_from_the_perfect_film_eV": 0.98, "shift_with_the_hole_eV": {"r²SCAN": 1.07, "LAK": 1.12, "HSE06": 1.07}}, {"line": "Ga 2p of atom 38", "is": "a metal with a share of the trapped electrons", "neighbours": "O at 1.89, 1.98 and 2.00 Å; nearest metal Zn at 2.54 Å", "from_the_defect_Å": 2.34, "in_the_perfect_film": "O at 1.85, 1.88, 1.91 and 1.93 Å; nearest metal Ga at 2.73 Å", "moved_from_there_Å": 0.45, "s_electrons_gained_in_r²SCAN": 0.17, "initial-state_shift_in_r²SCAN_eV": -0.17, "of_which_the_change_from_the_perfect_film_eV": -0.36, "shift_with_the_hole_eV": {"r²SCAN": -0.61, "LAK": -0.64, "HSE06": -0.68}}, {"line": "Zn 2p of atom 67", "is": "a metal with a share of the trapped electrons", "neighbours": "O at 1.96, 2.01 and 2.04 Å; nearest metal Ga at 2.54 Å", "from_the_defect_Å": 2.29, "in_the_perfect_film": "O at 1.94, 1.95, 1.95 and 2.02 Å; nearest metal Ga at 2.98 Å", "moved_from_there_Å": 0.36, "s_electrons_gained_in_r²SCAN": 0.06, "initial-state_shift_in_r²SCAN_eV": 0.4, "of_which_the_change_from_the_perfect_film_eV": 0.47, "shift_with_the_hole_eV": {"r²SCAN": -0.33, "LAK": -0.43, "HSE06": -0.4}}], "other_atoms_within_4_Å": {"columns": "the atom (and its neighbours), its distance from the defect in Å, its initial-state shift in r²SCAN, and the change in that from the perfect film, in eV", "rows": ["Ga 33 (5 O, was 6 O) 2.39 0.44 0.39", "O 154 (Ga3) 2.52 -0.08 0.05", "Ga 34 (5 O, was 4 O) 2.71 0.03 -0.24", "O 129 (Ga3) 2.90 0.57 -0.09", "O 136 (Ga2Zn) 3.04 -0.13 -0.10", "Ga 40 (4 O) 3.05 0.10 -0.08", "O 127 (Ga2Zn) 3.17 -0.41 0.04", "Ga 18 (5 O) 3.22 -0.14 0.10", "O 80 (Ga3) 3.24 -0.44 -0.10", "O 88 (Ga3) 3.25 -0.46 -0.10", "O 83 (Ga3) 3.28 0.26 -0.31", "Ga 37 (4 O) 3.30 0.14 0.06", "O 92 (Ga3) 3.36 0.30 0.05", "O 73 (Ga2, was Ga3) 3.48 -1.03 -0.69", "O 160 (Ga2Zn) 3.68 0.21 0.53", "O 110 (Ga3) 3.73 -0.38 -0.22", "O 85 (Ga3) 3.79 -0.39 -0.36", "O 117 (Ga4) 3.84 -0.26 -0.03", "O 113 (Ga3Zn) 3.96 0.53 0.69", "Ga 42 (5 O) 3.98 -0.24 -0.08", "Ga 11 (4 O) 3.98 0.22 0.16", "O 169 (Ga3) 4.00 -0.09 -0.02"]}, "initial-state_shifts_in_r²SCAN_of_the_cell's_101_O_other_than_a_hydroxyl's": {"mean_change_from_the_perfect_film_of_the_15_within_4_Å_eV": -0.04, "greatest_eV": {"here": 0.95, "at_the_same_sites_in_the_perfect_film": 0.97}, "number_over_+0.8_eV": {"here": 3, "at_the_same_sites_in_the_perfect_film": 2}}, "rough_addition_to_the_shifts_beside_the_defect_if_it_were_alone,_with_no_background_or_free_carriers,_as_a_point_charge_in_the_film's_calculated_static_permittivity_eV": -0.24, "mean_seconds_for_one_hole_on_16_vCPUs,_with_the_last_two_starting_from_r²SCAN's_orbitals": {"the start in PBEsol": 301, "r²SCAN": 378, "LAK": 375, "HSE06": 3637}, "run_times": ["r²SCAN ground state, with core levels and field gradients, in VASP, 2 runs (174 to 175 atoms): 633 to 864 s each on 16 vCPUs (AMD EPYC, Intel Xeon).", "single points with a core hole in r²SCAN, then LAK, then HSE06, in VASP, 3 runs (175 atoms): 3,387 to 5,701 s each on 16 vCPUs (AMD EPYC, Intel Xeon).", "LAK ground state, with core levels and field gradients, in VASP (175 atoms): 531 s on 16 vCPUs (Intel Xeon).", "HSE06 ground state, with core levels and field gradients, in VASP (175 atoms): 2,951 s on 16 vCPUs (Intel Xeon)."]}